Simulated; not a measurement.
{"material": "GaN with Lu on 33.3% of the cation sites, stress-free", "wanted": "its permittivity, stiffness and piezoelectric constants", "series": ["GaN with 16 X on cation sites, in a cell of 48 formula units, stress-free: the element X changes", "GaN with n Lu on cation sites, in a cell of 48 formula units, stress-free: the number n changes"], "method": "Plane-wave PAW DFT in our DFT code, at 0 K, in a neutral periodic cell of 48 formula units, Ga32Lu16N48, with a smooth cutoff centred at 570 eV (510 in HSE06). Structures were searched with the learned potential PET-MAD, and relaxed on the forces of r²SCAN+rVV10. The cations are in one fixed quasi-random arrangement. The cell's a and c are relaxed, and it keeps its hexagonal shape. Values in r²SCAN, PBEsol, LDA and HSE06 are each relaxed again in that functional, on its own lattice. Gaps are between the last filled and the first empty level on four k-points that include Γ, after a search for lower electronic states. Optical permittivities and Born charges are by perturbation theory, on k-points that our DFT code refines. The ions' harmonic response, the stiffness and the Berry phases are by finite differences on a shifted 2×2×2 k-mesh, and in HSE06 on those four points.", "definitions": "Permittivities are relative and at fixed strain, stiffnesses are at fixed field, and piezoelectric constants are the proper ones. All are those of one domain, with no part from moving walls, hopping defects or a change of phase. Axis 3 is c, from a cation to the anion that it bonds along c, and the tensors are averaged about it. d33f = e33/C33 and e31f = e31 − e33·C13/C33 are a clamped film's, kt² = e33²/(e33² + ε₀·ε33·C33), and the sound speed is the longitudinal one at open circuit. The effective polar frequency is that at which one vibration with all the Born charges' strength would give the ions' part of the permittivity. The shifts are means along axis 3, for a field or a strain along it, and linearity is tested only there. Coordinations are Hoppe's effective ones.", "known_errors": ["Mean errors of r²SCAN+rVV10 against measurements at room temperature, with marks that were set beforehand: undoped wurtzites' stiffness, 5% on 15 values (mark 10%); undoped wurtzites' piezoelectric constants, 17% on 6 values (mark 20%); undoped wurtzites' static permittivity, 8% on 5 values (mark 15%); d33 in wurtzite alloys other than AlScN, 57% on 4 values (mark 30%), which misses; their gain in d33, 37% on 6 changes with doping (mark 50%); wurtzites' optical permittivity, 12% on 11 values (mark 10%) and 37% on 5 changes with doping (mark 50%), which misses.", "For GaN alone, the sizes were off by these amounts: static permittivity +0 to +1% (2 values); stiffness −2 to +5% (5 values); optical permittivity +1% (1 value).", "Most alloys' measured values are films' or resonators', and laboratories differ by up to about half, so that error may not all be the method's. Strained films, GaN's piezoelectric constants and hosts other than AlN, GaN and ZnO weren't checked against measurements.", "Against denser k-meshes, in three alloys, the semilocal permittivities, stiffnesses and e33 moved by 0.2% at most, and the shears' e by under 2%.", "In 8 polar cells VASP, along our DFT code's patterns of shifts, differed on average by 12.6% in the ions' part of ε33, 1.2% in e33 and 0.3% in C33.", "In 12 nitride alloys, the standard deviation between two or three quasi-random arrangements was 0 to 8% in e33, 1 to 12% in d33f and 0 to 5% in ε33."], "phases": {"wurtzite": {"static_permittivity_33": {"r²SCAN+rVV10": 12.94, "r²SCAN": 12.98, "PBEsol": 13.62, "LDA": 13.19, "HSE06": 12.75}, "static_permittivity_11": {"r²SCAN+rVV10": 10.44, "r²SCAN": 10.51, "PBEsol": 11.03, "LDA": 10.71, "HSE06": 10.16}, "optical_permittivity_33": {"r²SCAN+rVV10": 5.95, "r²SCAN": 5.93, "PBEsol": 6.52, "LDA": 6.4, "HSE06": 5.54}, "optical_permittivity_11": {"r²SCAN+rVV10": 5.81, "r²SCAN": 5.79, "PBEsol": 6.33, "LDA": 6.24, "HSE06": 5.41}, "e33_C_per_m2": {"r²SCAN+rVV10": 1.76, "r²SCAN": 1.66, "PBEsol": 1.71, "LDA": 1.79, "HSE06": 1.72}, "e31_C_per_m2": {"r²SCAN+rVV10": -0.58, "r²SCAN": -0.55, "PBEsol": -0.55, "LDA": -0.59, "HSE06": -0.56}, "e15_C_per_m2": {"r²SCAN+rVV10": -0.29, "r²SCAN": -0.27, "PBEsol": -0.28, "LDA": -0.3, "HSE06": -0.28}, "d33_pm_per_V": {"r²SCAN+rVV10": 14.1, "r²SCAN": 13.0, "PBEsol": 14.5, "LDA": 14.6, "HSE06": 13.5}, "d31_pm_per_V": {"r²SCAN+rVV10": -5.8, "r²SCAN": -5.3, "PBEsol": -6.0, "LDA": -6.0, "HSE06": -5.5}, "d15_pm_per_V": {"r²SCAN+rVV10": -4.1, "r²SCAN": -3.7, "PBEsol": -4.1, "LDA": -4.3, "HSE06": -3.8}, "d33f_pm_per_V": {"r²SCAN+rVV10": 7.81, "r²SCAN": 7.39, "PBEsol": 8.04, "LDA": 7.92, "HSE06": 7.69}, "e31f_C_per_m2": {"r²SCAN+rVV10": -1.54, "r²SCAN": -1.42, "PBEsol": -1.49, "LDA": -1.58, "HSE06": -1.47}, "thickness_coupling_kt2_percent": {"r²SCAN+rVV10": 10.7, "r²SCAN": 9.7, "PBEsol": 10.3, "LDA": 10.8, "HSE06": 10.5}, "C33_GPa": {"r²SCAN+rVV10": 225, "r²SCAN": 225, "PBEsol": 213, "LDA": 226, "HSE06": 224}, "C11_GPa": {"r²SCAN+rVV10": 261, "r²SCAN": 259, "PBEsol": 249, "LDA": 264, "HSE06": 261}, "C12_GPa": {"r²SCAN+rVV10": 135, "r²SCAN": 130, "PBEsol": 128, "LDA": 138, "HSE06": 129}, "C13_GPa": {"r²SCAN+rVV10": 122, "r²SCAN": 118, "PBEsol": 116, "LDA": 126, "HSE06": 118}, "C44_GPa": {"r²SCAN+rVV10": 71, "r²SCAN": 71, "PBEsol": 67, "LDA": 69, "HSE06": 73}, "sound_speed_along_c_km_per_s": {"r²SCAN+rVV10": 5.73, "r²SCAN": 5.72, "PBEsol": 5.56, "LDA": 5.66, "HSE06": 5.74}, "gap_eV": {"r²SCAN+rVV10": 2.42, "r²SCAN": 2.42, "PBEsol": 1.99, "LDA": 2.2, "HSE06": 3.14}, "lattice_constants_A": {"r²SCAN+rVV10": [3.358, 5.262], "r²SCAN": [3.365, 5.28], "PBEsol": [3.359, 5.266], "LDA": [3.327, 5.216], "HSE06": [3.372, 5.279]}, "what_explains_them_in_r²SCAN+rVV10": {"c_over_a": 1.567, "mean_u": 0.3875, "least_and_most_buckling_of_a_column_A": [0.39, 0.7], "volume_per_cation_site_A3": 25.69, "density_g_per_cm3": 7.68, "by_element": {"Ga": {"coordination": 4.0, "bond_A": 1.969, "bader_charge_e": 1.63, "born_charge_11_33_e": [2.72, 2.8], "shift_against_N_pm_per_MV_per_cm": 0.28, "shift_against_N_pm_per_percent_of_strain": 0.81}, "Lu": {"coordination": 4.0, "bond_A": 2.168, "bader_charge_e": 1.94, "born_charge_11_33_e": [2.84, 3.18], "shift_against_N_pm_per_MV_per_cm": 0.43, "shift_against_N_pm_per_percent_of_strain": 2.41}, "N": {"coordination": 3.7, "bond_A": 2.012, "bader_charge_e": -1.73, "born_charge_11_33_e": [-2.76, -2.93]}}, "largest_shear_stress_that_the_held_shape_leaves_GPa": 0.6, "effective_polar_frequency_11_33_per_cm": [511, 441], "ions'_part_of_the_permittivity_33": {"linear": 6.99, "between fields of ±1 MV/cm": 6.99}, "with_the_ions_clamped": {"e33_C_per_m2": -0.79, "C33_GPa": 353}, "ions'_part_of_e33_C_per_m2": {"linear": 2.55, "between strains of ±0.5%": 2.55}}}}, "changes": {"from": "GaN, stress-free", "the wurtzite phase's static permittivity along c": {"r²SCAN+rVV10": 2.4, "r²SCAN": 2.35, "PBEsol": 2.43, "LDA": 2.49, "HSE06": 2.47, "methods_agree_on_the_sign": "yes"}, "the wurtzite phase's e33, in C/m²": {"r²SCAN+rVV10": 0.97, "r²SCAN": 0.93, "PBEsol": 0.96, "LDA": 0.98, "HSE06": 0.95, "methods_agree_on_the_sign": "yes"}, "the wurtzite phase's d33 with its plane clamped, in pm/V": {"r²SCAN+rVV10": 5.85, "r²SCAN": 5.57, "PBEsol": 6.08, "LDA": 5.94, "HSE06": 5.77, "methods_agree_on_the_sign": "yes"}, "the wurtzite phase's thickness coupling kt², in %": {"r²SCAN+rVV10": 9.1, "r²SCAN": 8.3, "PBEsol": 8.8, "LDA": 9.1, "HSE06": 8.9, "methods_agree_on_the_sign": "yes"}, "the wurtzite phase's C33, in GPa": {"r²SCAN+rVV10": -179, "r²SCAN": -174, "PBEsol": -169, "LDA": -183, "HSE06": -177, "methods_agree_on_the_sign": "yes"}}, "r²SCAN+rVV10_structure_of_the_wurtzite_phase": {"cell_A": [[10.073, 0.0, 0.0], [0.0, 11.632, 0.0], [0.0, 0.0, 10.523]], "fractional_positions": {"Ga": "0.9985 0.0123 0.9978; 0.1674 0.2425 0.9992; 0.9974 0.1590 0.2500; 0.9923 0.0085 0.5032; 0.1504 0.2552 0.5021; 0.9937 0.1708 0.7512; 0.1636 0.4132 0.7528; 0.9913 0.6705 0.2594; 0.1538 0.9249 0.2580; 0.9898 0.4949 0.5113; 0.9944 0.6698 0.7444; 0.1590 0.9214 0.7498; 0.3329 0.1694 0.2634; 0.5084 0.4067 0.2599; 0.5133 0.2482 0.4996; 0.3389 0.4950 0.0092; 0.5022 0.7470 0.9970; 0.5144 0.9198 0.2589; 0.5142 0.7500 0.5062; 0.5051 0.9116 0.7447; 0.8320 0.2462 0.9971; 0.6721 0.1598 0.2597; 0.6760 0.9968 0.5041; 0.8326 0.2484 0.5050; 0.6754 0.1634 0.7457; 0.8310 0.4131 0.7499; 0.6577 0.4985 0.9979; 0.8387 0.9205 0.2584; 0.6793 0.5017 0.5066; 0.8296 0.7510 0.5071; 0.6741 0.6692 0.7489; 0.8404 0.9229 0.7454", "Lu": "0.1587 0.4081 0.2382; 0.9952 0.4947 0.9793; 0.1537 0.7579 0.0059; 0.1561 0.7537 0.4921; 0.3328 0.9978 0.0122; 0.5026 0.2548 0.0066; 0.3386 0.9999 0.4789; 0.3280 0.1626 0.7351; 0.5081 0.4172 0.7402; 0.3403 0.6722 0.2386; 0.3325 0.4936 0.4868; 0.3337 0.6693 0.7553; 0.6696 0.0003 0.9956; 0.8303 0.4107 0.2494; 0.8286 0.7563 0.9909; 0.6709 0.6687 0.2508", "N": "0.9967 0.0017 0.1877; 0.1656 0.2262 0.1868; 0.9928 0.1684 0.4386; 0.1415 0.4131 0.4421; 0.9995 0.0090 0.6889; 0.1449 0.2571 0.6874; 0.9992 0.1744 0.9388; 0.1833 0.4058 0.9474; 0.9932 0.5174 0.1831; 0.1520 0.7603 0.2170; 0.9777 0.6544 0.4465; 0.1448 0.9316 0.4392; 0.9978 0.4994 0.7042; 0.1524 0.7582 0.7011; 0.9948 0.6676 0.9258; 0.1529 0.9320 0.9357; 0.3375 0.0004 0.2283; 0.5040 0.2417 0.2143; 0.3301 0.1895 0.4528; 0.5246 0.4105 0.4488; 0.3334 0.9800 0.6889; 0.5171 0.2385 0.6848; 0.3280 0.1686 0.9405; 0.4961 0.4281 0.9427; 0.3478 0.4856 0.2037; 0.5097 0.7709 0.1801; 0.3493 0.6769 0.4475; 0.5265 0.9075 0.4423; 0.3186 0.4934 0.6906; 0.5182 0.7516 0.6900; 0.3348 0.6607 0.9700; 0.4986 0.9019 0.9291; 0.6734 0.0010 0.2037; 0.8339 0.2323 0.1848; 0.6733 0.1610 0.4459; 0.8327 0.4114 0.4562; 0.6717 0.9988 0.6926; 0.8334 0.2498 0.6908; 0.6759 0.1723 0.9297; 0.8107 0.4062 0.9381; 0.6531 0.4920 0.1838; 0.8455 0.7633 0.1964; 0.6722 0.6644 0.4550; 0.8375 0.9164 0.4469; 0.6872 0.5107 0.6901; 0.8344 0.7568 0.6955; 0.6540 0.6577 0.9371; 0.8497 0.9305 0.9284"}}, "run_times": ["one phase's search with PET-MAD, and its r²SCAN+rVV10 relaxations in our DFT code (96 atoms): 214 s on 4 vCPUs (AMD EPYC).", "one phase's search with PET-MAD, and its r²SCAN+rVV10 relaxations in our DFT code (96 atoms): 116 s on 8 vCPUs (AMD EPYC).", "r²SCAN+rVV10 relaxations and responses to fields and strains, for 1 phase, in our DFT code (96 atoms): 149 s on one H200.", "the phases relaxed again in r²SCAN, in our DFT code, with steps from PET-MAD (96 atoms): 129 s on 4 vCPUs (AMD EPYC).", "r²SCAN relaxations and responses to fields and strains, for 1 phase, in our DFT code (96 atoms): 102 s on one H200.", "the phases relaxed again in PBEsol, in our DFT code, with steps from PET-MAD (96 atoms): 73 s on 4 vCPUs (AMD EPYC).", "PBEsol relaxations and responses to fields and strains, for 1 phase, in our DFT code (96 atoms): 77 s on one H200.", "the phases relaxed again in LDA, in our DFT code, with steps from PET-MAD (96 atoms): 92 s on 4 vCPUs (AMD EPYC).", "LDA relaxations and responses to fields and strains, for 1 phase, in our DFT code (96 atoms): 97 s on one H200.", "HSE06 relaxations and responses to fields and strains, for 1 phase, in our DFT code (96 atoms): 329 s on one H200."]}